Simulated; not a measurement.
{"formula": "YBO3", "space_group": "Cmcm", "property": "vacancy", "of": {"defect": "B vacancy", "site": ["B", "4c", 0, 0.4241, 0.25], "charge": 0}, "method": {"name": "r²SCAN supercell, relaxed in a fixed cell", "program": "dft", "known_error": "In 25 pure metals the vacancy's energy was 0.3 eV from the measured one on average and up to 1.1 eV off, and five vacancies other than O's in compounds with a gap were 0.2 to 1.1 eV too low; no alloy or metallic compound was checked, and of magnetic compounds only two oxides, whose O vacancies were 0.3 and 0.9 eV too high."}, "notes": ["It is in a supercell of 90 atoms that repeats every 11.0 Å.", "In the compound the chemical potential of B is at most its element's, and wherever it is lower, the vacancy costs less by as much.", "Only the neutral defect was calculated, though in a crystal with a gap a charged one may cost less.", "An element's sites are numbered in the order in which the structure lists them.", "The remaining notes are on the crystal's structure and ground state.", "The gap in r²SCAN is typically 20 to 30% too narrow, by our tests."], "caution": "Some of these results are doubtful; see the notes after them.", "structure": {"cell": {"a": 11.34, "b": 6.538, "c": 8.821}, "sites": [["Y", "4a", 0, 0, 0], ["Y", "8e", 0.3296, 0, 0], ["B", "4c", 0, 0.4241, 0.25], ["B", "8g", 0.1204, 0.7862, 0.25], ["O", "4c", 0, 0.8818, 0.25], ["O", "8f", 0, 0.3156, 0.1066], ["O", "8g", 0.1085, 0.5568, 0.25], ["O", "16h", 0.1751, 0.1587, 0.6084]], "relaxed_in": "r²SCAN", "starting_structure": "a calculated one from the Materials Project"}, "values": {"formation_energy_with_its_atom_put_in_its_element_eV": 9.77, "the_same_with_no_atom_moved_eV": 11.42, "element_as": "α-rhombohedral B (space group R-3m)", "change_of_net_moment_muB": 1.0}, "ground_state": {"method": "r²SCAN", "program": "dft", "energy_above_hull_meV_per_atom": 0, "magnetic_order": "none"}, "notes_on_the_results": {"notes": ["Of the sites that DFT relaxed, the cheapest is B1.", "Relaxing moves the nearest atoms: 4 O by between 0.18 Å inwards and 0.34 Å outwards. That counts only the distance from the site, and the whole move is up to 1.68 Å. The distances that shorten by 0.4 Å or more, to under 3.6 Å, are 1 O–O from 2.37 to 1.37 Å, 1 O–Y from 4.43 to 2.92 Å, 1 O–Y from 4.43 to 3.51 Å, 1 O–O from 4.58 to 3.04 Å, 1 O–O from 4.16 to 3.05 Å, 1 B–O from 5.04 to 3.50 Å and 1 more, which may include new bonds.", "The crystal's gap in r²SCAN is 5.88 eV, and the vacancy leaves 1.0 electrons in it, about 0.5 eV above the valence band, and 1.0 empty states in it, about 1.8 eV above the valence band. Further empty levels lie down to about 0.1 eV under the conduction band, and further filled levels lie up to about 0.2 eV above the valence band.", "Many real oxides, nitrides and halides trap a hole on one or two anions beside a cation's vacancy, and a functional without exact exchange tends to spread it. So such a vacancy's empty levels may lie much deeper in the gap, and nothing here shows that it is a shallow acceptor.", "A learned potential (PET-OMat) gave DFT its first guesses. It also pushed the atoms around this vacancy to look for other minima, and the lowest that it reached in that way led DFT to a higher form. 12 further starting structures for DFT had a new bond between two of the vacancy's anions, or one anion moved into the empty site. One of the first kind gave the lowest form. Also relaxed: B2 from a starting structure with bonded anions, 0.13 eV higher (its largest move is O's 1.68 Å, its shortest new contact is O–O at 1.37 Å and its highest filled level lies about 0.5 eV above the valence band); B2 from a starting structure with bonded anions, 0.19 eV higher (its largest move is O's 1.64 Å, its shortest new contact is O–O at 1.38 Å and its highest filled level lies about 0.6 eV above the valence band); B2 from a pushed guess, 0.34 eV higher (its largest move is O's 0.84 Å, its shortest new contact is O–O at 1.31 Å and its highest filled level lies about 0.6 eV above the valence band); B1 from a starting structure with bonded anions, 0.66 eV higher; B1 from a pushed guess, 0.84 eV higher; B2 from a starting structure with bonded anions, 0.97 eV higher; B1 from its first guess, 1.01 eV higher; B2 from its first guess, 1.12 eV higher."]}, "run_times": {"this_property": ["The learned potential PET-OMat, relaxations of a supercell with a vacancy (89 atoms, 2 defect positions): 93 s on 16 vCPUs (AMD EPYC).", "r²SCAN relaxation in a fixed cell, 35 runs (6 k-points): from 23 s (89 atoms, 7 steps) to 2.6 min (89 atoms, spin-polarised, 16 steps) on 16 vCPUs, summing to 30 min.", "r²SCAN single point, 39 runs (89 atoms, spin-polarised): from 18 s (6 k-points) to 62 s (16 k-points) on 16 vCPUs (AMD EPYC), summing to 19 min.", "r²SCAN single point, 2 runs (30 atoms): 16 s (18 k-points) and 16 s (48 k-points) on 4 vCPUs (AMD EPYC).", "Together these used 14 vCPU-hours.", "Its runs, timed or not, include those on the perfect crystal, but not any shared ones behind its element's energy."]}}